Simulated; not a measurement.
{"formula": "SrPd2", "space_group": "Fd-3m", "property": "surface energy and work function", "of": {"face": "(1 0 0)", "termination": "half a plane of Pd, with Sr at 0.98 Å beneath it as cut"}, "method": {"name": "r²SCAN on a slab", "program": "dft", "known_error": "In our r²SCAN tests, work functions were 0.2 eV too low on average and up to 0.7 (37 faces of 16 crystals), and five elements' mean surface energies within 21% of measurement; compounds' are untested."}, "notes": ["The surface stress is rough: in our test on one face of a metal, it went from 0.8 to 1.9 N/m with the mesh and the thickness.", "The cut leaves half of one plane on each side, and a face that ends in a whole plane can have very different values.", "The cut breaks 32.4 Sr–Pd (3.26 Å), 13.0 Pd–Pd (2.78 Å) and 6.5 Sr–Sr (3.40 Å) bonds per nm², for the two new faces together.", "The slab is bare and stoichiometric. A learned potential (PET-OMat) chose its cut and starting positions, from which r²SCAN relaxed it. A reconstruction may have been missed, and no other thickness was tried."], "structure": {"origin_choice": 2, "cell": {"a": 7.857}, "sites": [["Sr", "8a", 0.125, 0.125, 0.125], ["Pd", "16d", 0.5, 0.5, 0.5]], "relaxed_in": "r²SCAN", "starting_structure": "a measured one from the Crystallography Open Database", "slab": {"atoms": 48, "thickness_A": 15.7, "surface_cell": {"a": 5.56, "b": 11.11, "gamma": 90.0}}}, "values": {"surface_energy_J_per_m2": 1.1, "work_function_eV": 3.13, "tensile_surface_stress_averaged_over_directions_N_per_m": 1.4, "outer_atoms_move_out_from_slab_middle_A": {"Pd": -0.22}}, "ground_state": {"method": "r²SCAN", "program": "dft", "energy_above_hull_meV_per_atom": 0, "magnetic_order": "none"}, "notes_on_the_results": {"notes": ["Another cut of this face gives 1.16 J/m², as the mean of its two sides.", "Another cut of this face gives 1.06 J/m²."]}, "run_times": {"this_property": ["The learned potential PET-OMat, first guess at the structure, which DFT may not use (6 atoms): 11 s on 4 vCPUs (Intel Xeon).", "The learned potential PET-OMat, screening and relaxations of candidate slabs, 3 runs (at most 112 atoms): from 34 s (1 face) to 2.2 min (7 faces) on 16 vCPUs, summing to 3.5 min.", "r²SCAN relaxation in a fixed cell, 7 runs (cell with vacuum): from 23 s (18 atoms, 49 k-points, 4 steps) to 83 s (30 atoms, 35 k-points, 4 steps) on 16 vCPUs (AMD EPYC), summing to 5.9 min.", "r²SCAN single point, 10 runs: from 24 s (18 atoms, 100 k-points, cell with vacuum) to 1.7 min (30 atoms, 70 k-points, cell with vacuum) on 16 vCPUs (AMD EPYC), summing to 9.5 min.", "r²SCAN single point, 3 runs (6 atoms): from 52 s (1,500 k-points) to 99 s (1,680 k-points) on 4 vCPUs (AMD EPYC), summing to 3.5 min.", "Together these used 5.3 vCPU-hours.", "These runs were for 7 cuts of its faces together."]}}